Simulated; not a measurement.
{"formula": "SrAu12", "space_group": "I4/mmm", "property": "orbital make-up of the electronic states", "method": {"name": "r²SCAN, with Löwdin's projections of the states", "program": "our DFT code", "known_error": "In our tests on 61 crystals, our DFT code and VASP agreed within 0.05 eV on a centre and 1 point on a share nine times in ten, but another choice of orbitals often changes a share by 10 to 60% of itself, and typically moves a centre by 0.1 eV, or by 0.3 for an early metal's d and 0.7 for a metal's p."}, "notes": ["Our DFT code projects the states on free atoms' orbitals, made orthogonal by Löwdin's method, and our own script averages over energy, so counts and shares are approximate.", "A shell's centre is the mean energy of the middle 80% of its filled states, over all its element's atoms, and its marks are the means around their 10% and 90% points. Its count includes its share of the bonds, so a formally empty shell has one too.", "Energies are from the Fermi level, and states are counted down to −12 eV. A shell may have gaps between its marks, so its centre is a mean and needn't be a level. Weight in a distant band can pull a mark far out, and the centre too.", "Densities of states are of both spins, and are converged to about 5%, except beside narrow peaks and in dips. Those at the Fermi level are averaged over about 0.1 eV, so beside a steep edge they take in its tail.", "The empty d shell of Sr is projected on for the shares, and not for the counts.", "The d shell of Sr is wide enough to take in part of the neighbours' states, so its weight at the Fermi level can be too high.", "These states are calculated without spin–orbit coupling, which would split Au 5d."], "caution": "Some of these results are doubtful; see the notes after them.", "structure": {"cell": {"a": 9.432, "c": 5.675}, "sites": [["Sr", "2a", 0, 0, 0], ["Au", "8f", 0.25, 0.25, 0.25], ["Au", "8i", 0.3491, 0, 0], ["Au", "8j", 0.2825, 0.5, 0]], "relaxed_in": "r²SCAN", "starting_structure": "a calculated one from the Alexandria database"}, "values": {"filled_shells": {"Au 5d": {"electrons_per_atom": 9.8, "centre_eV": -4.25, "lower_mark_eV": -6.2, "upper_mark_eV": -2.4}}, "states_at_the_fermi_level_per_eV_per_atom": 0.22, "mean_states_per_eV_per_atom_in_ranges_from_the_fermi_level": {"−1.5 to 0 eV": 0.27, "−0.3 to 0 eV": 0.24, "0 to 0.3 eV": 0.24, "0 to 1.5 eV": 0.29}, "shares_at_the_fermi_level_percent": {"Au 5d": 28, "Sr 4d": 9, "the rest": 63}, "states_at_the_fermi_level_per_eV_per_atom_of_its_element": {"Sr 4d": 0.26, "Au 5d": 0.068}}, "ground_state": {"method": "r²SCAN", "program": "our DFT code", "energy_above_hull_meV_per_atom": 12, "magnetic_order": "none"}, "notes_on_the_results": {"notes": ["Within 1.5 eV of the Fermi level the density of states, per eV and atom and averaged over about 0.1 eV, is highest (0.44) at the upper end of that range. Within 1.5 eV of the Fermi level it is lowest (0.22) at the Fermi level.", "The rest of the states lies in shells that aren't named, such as most elements' outer s, or in no orbital, as between the atoms. At the Fermi level it is so large that the named shells are a poor description. Most metals' empty p shells aren't projected on, so their neighbours' counts and shares take in part of that weight."]}, "run_times": {"this_property": ["Our DFT code, r²SCAN single point with density of states, 2 runs (13 atoms, 7×7×7 k-mesh, 14×14×14 k-mesh for the density of states): 46 to 48 s each on 16 vCPUs (AMD EPYC).", "Of these, the runs added for the analysis of the shells (methods run: r²SCAN) used 13 vCPU-minutes.", "Of these, the runs added for the analysis of the Fermi level (methods run: r²SCAN) used 12 vCPU-minutes.", "A calculation may also rest on runs that weren't added for it."]}}